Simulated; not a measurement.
{"material": "amorphous SiO₂/largely crystalline HfO₂ with an oxide layer of 50% Ge and 50% Tl", "family": "dipole layers between amorphous silica and largely crystalline hafnia", "design": {"dopant": "Tl", "codopant": "Ge", "share": 50}, "added_cations_1e14_per_cm2": {"Ge": 3.63, "Tl": 3.63}, "method": "Learned potentials made this structure. NEP89 quenched the two films, and PET-MAD relaxed them, and then, with every mass set to 25 u, melted the middle of the stack at 5000 K, held it at 3200 K for 4.5 ps, cooled it to 1400 K in 9 ps and then to 100 K, and relaxed it. r²SCAN at 500 eV (PAW, Γ point, dipole correction) then relaxed it for up to 12 steps, towards 0.12 eV/Å. Atoms tagged 0 stayed where the potentials put them, and those tagged 2 moved as one body. The undoped stacks' and crystalline oxides' values were calculated beforehand in the DFT code, with the same PAW files. A threshold shift is the vacuum step of a blank, which is the same stack with a layer of HfO₂, less this stack's.", "check_against_measurements": "This method missed its check: for six elements, differences between mean shifts were 0.32 V off, where 0.25 was allowed and predicting no change gives 0.44. That supports a large change's direction, and not its size. The other quantities are unchecked. No measured shift was compared for Ge. No measured shift was compared for Tl.", "limits": "There is no silicon channel, gate metal or fixed charge, and the layer was put at the interface by hand. The potentials have no explicit long-range electrostatics. PET-MAD's energies favour large dipoles more than r²SCAN's do, so it probably exaggerates differences between layers. The slab's free faces can set its gap. The melt's height is fixed by an assumed volume for each oxide, which the added thickness mostly repeats.", "note": "This is one small glass. Its step scatters from glass to glass by 0.6 to 1.2 V, depending on the layer, so only the mean of many is a prediction. A state's shares are as the DFT code divides it among the atoms, and another division would give other shares.", "zero_of_the_shifts": "The blank only adds HfO₂ to HfO₂, which should shift nothing, yet its vacuum step lies 0.26 ± 0.05 V from that of the stack with no layer, for an unknown cause. So the zero of these shifts is unsure by about that much, and those from the blank were mostly more negative than the measured ones.", "threshold_shift_of_all_cells_V": {"mean": -0.809, "standard_error": 0.084, "cells": 128, "mean_from_the_stack_with_no_layer": -0.544}, "r2SCAN": {"vacuum_step_hafnia_less_silica_eV": -0.192, "slab_gap_eV": 3.733, "highest_filled_state_shares": {"O": 0.95, "Si": 0.0, "Hf": 0.05, "Ge": 0.0, "Tl": 0.0}, "lowest_empty_state_shares": {"O": 0.38, "Si": 0.02, "Hf": 0.06, "Ge": 0.06, "Tl": 0.47}, "threshold_shift_V": -1.426, "largest_force_left_eV_per_angstrom": 1.235, "dopants": {"Ge": {"effective_coordination_number": 3.98, "oxygen_bond_angstrom": 1.764, "share_of_its_oxygens_on_Si": 0.38, "share_of_its_oxygens_on_Hf": 0.31}, "Tl": {"effective_coordination_number": 3.04, "oxygen_bond_angstrom": 2.61, "share_of_its_oxygens_on_Si": 0.42, "share_of_its_oxygens_on_Hf": 0.5}}, "Si_O_Si_bridges": 45, "oxygens_on_one_Si": 6, "O_O_bonds": 0}, "structure_from_the_learned_potentials": {"cell_angstrom": [10.5, 10.5, 30.0], "elements": "O O O O O O Si Si O Si Si O Si Si O O O Si O O O O O Si O Si O O O O O O Si O O Si Si Si O Si O O O O Si O O O Si O O Si Si Si O Si O O O Si O Si O O O Si O O O Si O O O Hf O Hf O O Hf O O O O O Hf Hf O O O O O O Hf O Hf O O O O Hf O O O O O O Hf Hf Hf Hf O O Hf O O O Hf Hf O O O Hf O O O Hf Hf Hf O Hf O O O Hf Hf O O Hf O O O O O Hf O O Ge Tl Ge Tl O Tl O O O O Ge O O Tl Ge O", "tags": "010010110101110000001111100001100101110110010101000011100010001111111111211221122212122212112112111122211112121122222122212122222121121112112111111111111111111111", "positions_angstrom": [[6.141, 8.973, 7.795], [10.262, 3.842, 11.454], [9.391, 1.949, 9.555], [10.166, 5.298, 6.749], [0.869, 7.849, 10.47], [6.963, 2.756, 8.908], [8.331, 3.21, 9.67], [10.083, 9.005, 14.482], [1.742, 6.793, 5.977], [4.881, 8.681, 10.796], [8.683, 5.002, 7.355], [8.878, 0.335, 11.617], [8.935, 3.772, 12.418], [3.86, 10.104, 13.481], [5.403, 3.307, 6.95], [3.148, 7.397, 8.154], [1.824, 9.548, 8.478], [3.17, 6.574, 6.749], [3.683, 3.306, 8.928], [4.172, 9.455, 9.544], [6.515, 8.57, 10.936], [9.06, 2.367, 13.287], [8.967, 7.371, 11.39], [3.346, 3.62, 10.451], [4.419, 7.104, 10.747], [0.199, 6.823, 6.499], [8.494, 9.266, 7.071], [4.538, 7.1, 6.021], [6.724, 8.22, 5.5], [3.016, 2.204, 11.164], [1.809, 3.54, 13.004], [7.877, 6.436, 7.134], [0.592, 8.653, 9.065], [2.078, 4.614, 10.588], [10.077, 9.801, 9.548], [9.036, 0.411, 9.998], [0.046, 7.417, 11.807], [7.364, 7.443, 14.818], [7.638, 0.006, 9.309], [7.368, 7.356, 11.661], [5.088, 10.418, 14.514], [3.407, 5.007, 7.001], [8.854, 4.558, 8.929], [0.789, 6.073, 12.371], [5.357, 8.448, 6.438], [8.803, 4.989, 13.373], [4.016, 9.436, 6.78], [3.066, 1.038, 13.435], [8.147, 7.855, 6.289], [7.968, 3.675, 6.67], [6.979, 1.038, 6.962], [7.304, 10.127, 7.783], [2.135, 1.992, 12.514], [5.278, 5.746, 10.423], [7.556, 5.973, 15.468], [4.506, 4.257, 7.916], [0.11, 7.644, 7.901], [5.345, 5.358, 8.83], [7.04, 7.474, 13.236], [3.329, 9.028, 8.229], [9.567, 7.525, 5.521], [6.842, 2.643, 7.298], [7.853, 3.444, 11.215], [9.65, 0.036, 14.151], [4.374, 9.572, 12.06], [9.731, 0.97, 12.835], [4.598, 4.43, 11.134], [2.921, 8.925, 14.055], [6.757, 5.991, 11.02], [1.118, 4.578, 11.883], [0.157, 8.413, 13.089], [0.757, 1.176, 12.327], [10.291, 3.59, 24.498], [3.156, 9.178, 19.087], [6.537, 10.301, 17.07], [10.289, 10.281, 22.973], [5.04, 9.162, 22.686], [3.234, 5.28, 20.823], [4.958, 6.519, 20.305], [5.039, 6.44, 22.486], [5.04, 3.911, 22.676], [6.788, 3.591, 24.496], [3.254, 2.509, 20.764], [8.539, 9.166, 22.68], [4.923, 1.299, 20.279], [6.789, 5.029, 22.966], [10.292, 6.397, 24.438], [10.287, 1.147, 24.45], [6.701, 2.49, 20.336], [1.538, 9.161, 22.681], [10.297, 2.574, 20.759], [3.314, 7.819, 20.569], [1.539, 7.688, 24.07], [3.616, 9.406, 16.695], [3.209, 3.892, 19.2], [8.54, 3.916, 22.684], [8.802, 8.196, 15.042], [3.194, 4.461, 17.206], [6.717, 3.896, 17.095], [7.018, 9.471, 18.991], [5.047, 1.19, 22.489], [8.539, 6.443, 22.484], [3.286, 8.837, 24.5], [6.931, 0.01, 20.753], [1.445, 5.275, 18.968], [3.203, 10.489, 20.787], [6.974, 4.077, 19.08], [1.539, 2.442, 24.075], [8.492, 6.732, 20.317], [5.039, 7.69, 24.073], [1.428, 8.025, 18.755], [6.872, 5.342, 20.828], [10.292, 5.027, 22.967], [3.29, 6.394, 24.442], [1.544, 6.438, 22.484], [10.288, 8.838, 24.497], [3.289, 10.275, 22.972], [10.332, 9.257, 19.237], [6.789, 6.397, 24.441], [6.79, 8.839, 24.499], [8.54, 1.196, 22.489], [1.546, 1.396, 20.379], [1.541, 3.909, 22.68], [5.094, 4.924, 19.089], [3.291, 3.588, 24.497], [3.29, 5.027, 22.967], [8.539, 7.693, 24.068], [5.041, 2.443, 24.071], [3.292, 1.146, 24.441], [8.563, 1.475, 20.362], [1.536, 1.189, 22.492], [8.642, 8.16, 18.746], [6.578, 7.762, 20.075], [6.79, 10.281, 22.974], [10.342, 4.01, 19.325], [10.268, 7.828, 20.67], [4.189, 7.204, 18.257], [8.54, 2.443, 24.075], [5.005, 10.041, 19.083], [10.301, 0.031, 20.834], [6.794, 1.148, 24.449], [1.455, 2.771, 18.848], [8.705, 2.836, 18.784], [1.517, 6.674, 20.368], [6.123, 8.12, 15.598], [0.702, 9.046, 15.679], [2.383, 8.54, 15.664], [8.104, 1.776, 16.295], [3.751, 6.077, 16.939], [3.998, 2.356, 16.187], [8.638, 5.338, 18.884], [9.917, 5.005, 15.466], [6.157, 3.42, 14.496], [4.518, 2.334, 18.63], [10.257, 5.318, 20.879], [4.898, 5.776, 15.648], [5.35, 9.601, 16.055], [2.415, 6.873, 16.048], [8.712, 0.161, 18.809], [5.942, 2.13, 12.541], [6.285, 4.706, 15.607], [1.537, 10.499, 18.845]]}, "structure_after_r2SCAN": {"cell_angstrom": [10.5, 10.5, 30.0], "elements": "O O O O O O Si Si O Si Si O Si Si O O O Si O O O O O Si O Si O O O O O O Si O O Si Si Si O Si O O O O Si O O O Si O O Si Si Si O Si O O O Si O Si O O O Si O O O Si O O O Hf O Hf O O Hf O O O O O Hf Hf O O O O O O Hf O Hf O O O O Hf O O O O O O Hf Hf Hf Hf O O Hf O O O Hf Hf O O O Hf O O O Hf Hf Hf O Hf O O O Hf Hf O O Hf O O O O O Hf O O Ge Tl Ge Tl O Tl O O O O Ge O O Tl Ge O", "tags": "010010110101110000001111100001100101110110010101000011100010001111111111211221122212122212112112111122211112121122222122212122222121121112112111111111111111111111", "positions_angstrom": [[6.141, 8.973, 7.795], [10.226, 3.872, 11.501], [9.391, 1.949, 9.555], [10.166, 5.298, 6.749], [0.883, 7.827, 10.446], [6.963, 2.756, 8.908], [8.325, 3.206, 9.677], [10.065, 9.004, 14.414], [1.742, 6.793, 5.977], [4.904, 8.697, 10.804], [8.683, 5.002, 7.355], [8.84, 0.346, 11.603], [8.875, 3.77, 12.42], [3.878, 10.106, 13.49], [5.403, 3.307, 6.95], [3.148, 7.397, 8.154], [1.824, 9.548, 8.478], [3.17, 6.574, 6.749], [3.683, 3.306, 8.928], [4.172, 9.455, 9.544], [6.537, 8.551, 10.914], [8.994, 2.38, 13.31], [8.977, 7.335, 11.352], [3.316, 3.602, 10.454], [4.426, 7.117, 10.752], [0.199, 6.823, 6.499], [8.494, 9.266, 7.071], [4.538, 7.1, 6.021], [6.724, 8.22, 5.5], [2.952, 2.189, 11.158], [1.79, 3.522, 13.011], [7.877, 6.436, 7.134], [0.592, 8.653, 9.065], [2.045, 4.595, 10.597], [10.077, 9.801, 9.548], [9.032, 0.414, 10.001], [0.05, 7.415, 11.782], [7.374, 7.453, 14.794], [7.638, 0.006, 9.309], [7.378, 7.33, 11.64], [5.024, 10.547, 14.572], [3.407, 5.007, 7.001], [8.854, 4.558, 8.929], [0.771, 6.076, 12.389], [5.357, 8.448, 6.438], [8.614, 4.965, 13.385], [4.016, 9.436, 6.78], [3.021, 1.006, 13.421], [8.147, 7.855, 6.289], [7.968, 3.675, 6.67], [6.979, 1.038, 6.962], [7.304, 10.127, 7.783], [2.082, 1.964, 12.52], [5.261, 5.745, 10.426], [7.303, 6.012, 15.557], [4.506, 4.257, 7.916], [0.11, 7.644, 7.901], [5.345, 5.358, 8.83], [7.058, 7.427, 13.212], [3.329, 9.028, 8.229], [9.567, 7.525, 5.521], [6.842, 2.643, 7.298], [7.83, 3.426, 11.203], [9.455, -0.017, 14.127], [4.45, 9.616, 12.068], [9.634, 0.97, 12.863], [4.56, 4.436, 11.13], [3.018, 8.83, 14.007], [6.75, 5.973, 10.998], [1.104, 4.574, 11.909], [0.165, 8.472, 13.003], [0.682, 1.174, 12.395], [9.543, 3.703, 24.969], [2.427, 9.317, 19.675], [6.072, 10.283, 17.421], [9.541, 10.394, 23.443], [4.292, 9.275, 23.156], [2.524, 5.381, 21.242], [4.214, 6.715, 20.81], [4.291, 6.553, 22.957], [4.292, 4.024, 23.147], [6.04, 3.704, 24.966], [2.565, 2.617, 21.045], [7.791, 9.279, 23.151], [4.286, 1.461, 20.776], [6.041, 5.142, 23.437], [9.544, 6.51, 24.909], [9.539, 1.26, 24.92], [6.056, 2.648, 21.004], [0.791, 9.274, 23.152], [9.58, 2.705, 21.194], [2.543, 7.97, 21.167], [0.791, 7.801, 24.54], [3.541, 9.4, 16.608], [2.49, 4.086, 19.587], [7.792, 4.029, 23.154], [8.92, 7.996, 14.984], [2.658, 4.685, 17.574], [6.258, 4.061, 17.476], [6.258, 9.595, 19.42], [4.299, 1.303, 22.959], [7.792, 6.556, 22.954], [2.538, 8.95, 24.971], [6.163, 0.139, 21.195], [0.715, 5.407, 19.405], [2.496, 10.633, 21.295], [6.053, 4.102, 19.538], [0.792, 2.555, 24.545], [7.709, 6.82, 20.772], [4.291, 7.803, 24.543], [0.699, 8.164, 19.306], [6.048, 5.447, 21.274], [9.544, 5.14, 23.437], [2.542, 6.507, 24.912], [0.796, 6.551, 22.954], [9.54, 8.951, 24.968], [2.541, 10.388, 23.442], [9.578, 9.348, 19.756], [6.041, 6.51, 24.912], [6.042, 8.952, 24.969], [7.793, 1.308, 22.96], [0.82, 1.536, 20.824], [0.793, 4.022, 23.15], [4.365, 5.325, 19.378], [2.543, 3.701, 24.968], [2.542, 5.14, 23.438], [7.791, 7.806, 24.539], [4.293, 2.556, 24.542], [2.544, 1.259, 24.912], [7.845, 1.592, 20.863], [0.788, 1.302, 22.962], [7.887, 8.274, 19.238], [5.817, 7.93, 20.559], [6.042, 10.394, 23.444], [9.572, 4.152, 19.779], [9.495, 7.923, 21.162], [3.37, 7.554, 18.832], [7.792, 2.556, 24.546], [4.247, 10.333, 19.449], [9.557, 0.158, 21.311], [6.046, 1.261, 24.92], [0.746, 2.925, 19.274], [7.926, 2.923, 19.261], [0.758, 6.788, 20.85], [6.289, 8.408, 15.471], [0.732, 9.207, 15.52], [2.355, 8.546, 15.61], [7.849, 1.751, 17.05], [3.285, 6.323, 17.53], [3.741, 2.577, 16.538], [7.863, 5.423, 19.384], [9.681, 4.969, 15.537], [5.045, 4.083, 14.959], [4.296, 2.811, 19.215], [9.531, 5.43, 21.339], [4.842, 6.488, 16.711], [5.229, 9.629, 16.08], [2.145, 6.97, 16.265], [7.974, 0.281, 19.279], [5.763, 2.68, 13.195], [5.831, 5.116, 16.157], [0.812, 10.628, 19.336]]}, "run_times": ["melt and quench of 2 cells with the learned potential PET-MAD, 64 runs (162 atoms): 2,270 to 5,699 s each on 4 vCPUs (AMD EPYC, Intel Xeon).", "r²SCAN relaxation, 128 runs (162 atoms): 89 to 699 s each on 16 vCPUs (AMD EPYC, Intel Xeon).", "HSE06 single point, 4 runs (162 atoms): 408 to 1,136 s each on 16 vCPUs (AMD EPYC, Intel Xeon)."]}